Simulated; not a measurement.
{"formula": "Tb5Sb3", "space_group": "P6_3/mcm", "property": "magnetic moments under pressure", "method": {"name": "r²SCAN+rVV10, from cells of slightly less and more volume with the shape and atoms relaxed, at 0 K", "program": "our DFT code", "known_error": "In our tests of r²SCAN on three strongly magnetic metals, the net moment's fall with pressure was within 12% of the measured one in two of them, but three times too small in YFe₂, and in 29 crystals whose d ln m/d ln V was 1 or more, another meta-GGA found no magnetic order in half, and typically differed by a factor of two in the rest; none of those tests used our PAW files with 4f in the core."}, "notes": ["The values leave out spin–orbit coupling.", "The remaining notes are on the crystal's structure and ground state.", "Tb is calculated as trivalent, with its 4f electrons held in the core, so their moment and levels are left out. Its PAW file is pslibrary's, regenerated with an added f projector that was set by agreement with VASP.", "The ground state's values with spin–orbit coupling are our DFT code's without it, plus the changes that VASP finds in r²SCAN, since our DFT code can't add it with our PAW files that hold 4f electrons in the core."], "caution": "The crystal's structure or ground state is in some doubt; see the notes after the results.", "values": {"log_moment_slope_with_log_volume": null, "hydrostatic_bulk_modulus_GPa": 73.7}, "structure": {"cell": {"a": 8.967, "c": 6.272}, "sites": [["Tb", "4d", "1/3", "2/3", 0], ["Tb", "6g", 0.2483, 0, 0.25], ["Sb", "6g", 0.6128, 0, 0.25]], "relaxed_in": "r²SCAN+rVV10", "starting_structure": "a calculated one from the Materials Project"}, "ground_state": {"method": "r²SCAN+rVV10", "program": "our DFT code", "energy_above_hull_meV_per_atom": 0, "magnetic_order_without_4f_moments": "antiferromagnetic", "kind_of_order_is_decided_in_this_method": false}, "notes_on_the_results": {"notes": ["With 2% less and more volume (steps of 0.02 in ln V), and the shape and atoms relaxed, in the same magnetic order, the pressure changes by +1.53 and −1.41 GPa, which is a bulk modulus of 73.7 GPa. Each 1% of volume changes a by 0.29% and c by 0.42%.", "The remaining notes are on the crystal's structure and ground state.", "Learned potentials relaxed some other structures of this formula and put them higher, and DFT didn't calculate them, so one may still be lower.", "The magnetic order is undecided, since the lowest states are too close to rank with confidence. DFT often gives a metal weak moments, outside its 4f shells, that the real one lacks, so this one's may not be real. In the real crystal, ordered 4f spins can induce such weak moments, and set their order."]}, "run_times": {"this_property": ["Our DFT code, r²SCAN+rVV10 relaxation in a fixed cell, 5 runs (16 atoms, 288 k-points, spin-polarised): from 89 s (1 step) to 2.4 min (3 steps) on 16 vCPUs (AMD EPYC), summing to 9.8 min."]}}